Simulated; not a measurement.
{"reaction": "[Zn(HO₂)(H₂O)₅]⁺ + HO₂⁻ ⇌ [Zn(HO₂)₂(H₂O)₃] + 2 H₂O", "what": "Binding of HO₂⁻, to give Zn(II) with 2 × peroxide, at a net charge of 0", "ligand": {"name": "peroxide", "as_a_neutral_molecule": "H₂O₂", "SMILES_without_its_movable_protons,_and_with_its_donors_numbered": "[O-:1][O-:2]"}, "about": "An equilibrium in water at 25 °C and infinite dilution, of the sort that decides what wet etches, cleans and polishes dissolve and keep in solution. A complex here has one central atom, and is given in its lowest form found, with whatever number of bound waters that has. Ions and ligands are crossed to fill series, so many of these species would really precipitate, polymerise or react further, or form too slowly to be seen, and none of that is considered.", "series": ["Binding of HO₂⁻, to give M(II) with 2 × peroxide, at a net charge of 0", "Binding of L, with a charge of −1, to give Zn(II) with 2 × L, at a net charge of 0", "Binding of HO₂⁻, to give Zn(II) with n × peroxide, at a net charge of +2 − n"], "method": {"solvent": "There are two models of the water, both inside a continuum. The fuller one gives each solute 12 explicit outer waters, beyond any that are bound to its centre. The other has no outer waters. The continuum has no hydrogen bonds, and hydrates small or highly charged ions too weakly, so without outer waters a reaction that neutralises charge is often too favourable by many powers of ten.", "structures": "The learned potential OrbMol-v2, with a cheap continuum and corrections from DFT, searched the number of bound waters, the donors, the protons' places, the shape and the conformation. The lowest forms were then relaxed in B3LYP-D4 by PySCF, in C-PCM water with SMD's radii, with def2-SVP on H to F, def2-TZVP on heavier atoms (less the main groups' f functions), and diffuse functions on N, chalcogens and halogens. They were ranked by their free energy in ωB97M-V, the main method, less 8 kJ/mol for each bound water, which is our estimate of its gain from outer waters. The lowest was given outer waters, as were any close second and any likely form with one or two more bound waters, which may last only among outer ones. The lowest of those was then taken, by that method and the potential's vibrations, or by DFT's own where those were in doubt. It's used in every method. The model with no outer waters uses the form from which that cluster was begun, which needn't be its own lowest. Except under its clusters, a species is described below as it is with no outer waters.", "outer_waters": "The learned potential searched about 250 arrangements of the outer waters on that form, and B3LYP-D4 relaxed the whole of the likeliest cluster in which the solute keeps its protons and ligands. Its vibrations are from one-sided differences of DFT's forces, less the potential's estimate of their anharmonic error. A solute X has the chemical potential of X(H₂O)₁₂, less that of (H₂O)₁₂ at a twelfth of the liquid's concentration. One minimum so stands for the liquid's many arrangements. Bound waters may come off as it relaxes, which leaves more than 12 outer ones, and those further ones are subtracted at water's own chemical potential. The solute's conformation isn't searched again among the waters, so it may keep an inner hydrogen bond that they would really open. A free ligand, or an ion with only water's ligands, usually has the mean of two or three independent searches. Any CCSD(T) value with outer waters is ωB97M-V's, plus what CCSD(T) changes in the reaction without them, in which each proton is for this counted as H₃O⁺ less H₂O. There is none if a species has another form among the waters.", "free_energies": "All methods share the terms for nuclear motion: a rigid rotor with B3LYP-D4's unscaled harmonic vibrations, from differences of its forces, with Grimme's free-rotor entropy for modes under about 100 cm⁻¹. Small imaginary wavenumbers, which waters' nearly free turns often give, count as real. The terms include the spin's multiplicity and the symmetry number, which for a complex and its clusters is that of its donors on the nearest ideal polyhedron, halved if it's chiral and its ligand isn't. A linear complex has the whole molecule's, if that is larger. Other forms, conformers and orbital degeneracy aren't counted. Solutes are at 1 mol/L, and water is the pure liquid.", "energies": "Final energies are single points by PySCF, in the def2-TZVPD basis with density fitting, in SMD's continuum of water at 25 °C, with SMD18's radii for Br and I and at least 2 Å for each metal. Elements past Kr have def2's scalar-relativistic core potentials, and there is no other relativity, no spin–orbit coupling and no counterpoise correction. The second continuum is C-PCM, with 1.2 times the van der Waals radii (1.32 Å for H, and at least 2.4 Å for metals) and no surface tensions. The values in a vacuum are on the same structures. There most ions with two or more negative charges don't bind their last electrons, which only the basis holds in. CCSD(T) is a composite estimate of its basis limit in a vacuum, with ωB97M-V's solvation energy added: Hartree–Fock in quadruple zeta, MP2's correlation extrapolated from triple and quadruple zeta (both by PySCF), and Psi4's DLPNO-CCSD(T) less its local MP2 in triple zeta, with its normal cut-offs, but for a tight one on pairs and looser ones on triples. The bases are jun-cc-pV(n+d)Z for H, B to F and Al to Cl, cc-pwCVnZ for the d block, and aug-cc-pwCVnZ less its highest diffuse shell for the heavier p block, with core potentials from Cu on. The d block's outer cores and the heavier p block's d shells are correlated, and other cores are frozen. On 14 small reactions of ours, the local approximation was 0.014 eV (0.6% of their mean size) from canonical CCSD(T) on average, and at most 0.04 eV (3%), and bound every complex a little too weakly.", "water": "With outer waters, a water molecule's chemical potential is the step from (H₂O)₁₂ to (H₂O)₁₃, by the means of about 16 searches of each. Without them, it's that of one molecule in the continuum, at 55.34 mol/L.", "properties": "Charges, spins and Wiberg's bond orders are of ωB97M-V's orbitals in SMD, in intrinsic atomic orbitals that are built on the free atoms' Hartree–Fock orbitals. The frontier levels are that calculation's too, where the lowest empty one is often a diffuse state, and the dipole is about the centre of mass.", "tests": "Of 464 species that were searched again with twice the starts, 13 came out over 14 kJ/mol lower with outer waters, which is 2.5 powers of ten in a constant, and 13 as much higher. The largest fall was 25 kJ/mol. Of 925 searches of outer waters on ions that had several, 1 ended over 25 kJ/mol above their middle one, or the lower of two. Such a stray is left out, but wouldn't be noticed in a complex with a ligand, which nearly always has only one. In 189 reactions with no outer waters, ωB97M-V/def2-QZVPPD was 2.9 kJ/mol from the main method on average (4.2% of their free energies' mean size). In 189 reactions with no outer waters, ωB97M-V by Psi4 was 0.9 kJ/mol from the main method on average (1.3% of their free energies' mean size).", "runs": "The runs below include those on rival forms, whose warnings needn't apply to the forms that are used."}, "results": [{"model": "with 12 outer waters", "equation": "[Zn(HO₂)(H₂O)₅]⁺ + HO₂⁻ ⇌ [Zn(HO₂)₂(H₂O)₃] + 2 H₂O", "known_error": "Against 553 binding constants that were measured, or follow from measured constants, ωB97M-V's values with 12 outer waters were 2.5 powers of ten off on average (50% of their mean size), with a mean error of +1.8. The other methods' average misses were: PBE0-D3(BJ) 3.3, r²SCAN-D4 2.9, CCSD(T) 2.5 (on 131). Between like-charged cases that differ only in the ion or the ligand, the 2741 changes were off by 67% of their measured mean size, and 92% of the 1754 of a power of ten or more had the right sign. Within one oxidation state, the 2708 changes were off by 67% of their measured mean size, and 92% of the 1736 of a power of ten or more had the right sign. The check of ωB97M-V, whose marks were 2 powers of ten, 50% and 85%, was missed. For the 172 with a ligand that we class, like this one, as binding by two donors, the mean error was +2.3, with a standard deviation of 1.8. For the 47 with this case's charges, the mean error was +0.0, with a standard deviation of 2.1. For the 45 with this ion, the mean error was +2.7, with a standard deviation of 2.1. Too few have this ligand to give an error for those.", "scatter": "Independent searches of one solute's outer waters scatter by about 6 kJ/mol, which here is a standard deviation of about 1.5 in the value.", "log₁₀ K of binding": {"ωB97M-V": 2.0, "PBE0-D3(BJ)": 2.7, "r²SCAN-D4": 1.7, "CCSD(T)": 4.0}, "agreement": "The 4 methods agree in sign, and span 2.3, or 115% of ωB97M-V's value. They share the structures and the model of the water, whose errors aren't in that spread."}, {"model": "with no outer waters", "equation": "[Zn(HO₂)(H₂O)₅]⁺ + HO₂⁻ ⇌ [Zn(HO₂)₂(H₂O)₃] + 2 H₂O", "known_error": "Against 553 binding constants that were measured, or follow from measured constants, ωB97M-V's values with no outer waters were 9.3 powers of ten off on average (185% of their mean size), with a mean error of +9.3. The other methods' average misses were: PBE0-D3(BJ) 10.0, r²SCAN-D4 10.1, LC-ωPBE-D3(BJ) 10.4, CCSD(T) 9.1 (on 188). Between like-charged cases that differ only in the ion or the ligand, the 2741 changes were off by 121% of their measured mean size, and 93% of the 1754 of a power of ten or more had the right sign. Within one oxidation state, the 2708 changes were off by 120% of their measured mean size, and 93% of the 1736 of a power of ten or more had the right sign. The check of ωB97M-V, whose marks were 2 powers of ten, 50% and 85%, was missed. For the 172 with a ligand that we class, like this one, as binding by two donors, the mean error was +9.8, with a standard deviation of 4.6. For the 47 with this case's charges, the mean error was +7.4, with a standard deviation of 4.2. For the 45 with this ion, the mean error was +8.0, with a standard deviation of 5.3. Too few have this ligand to give an error for those.", "log₁₀ K of binding": {"ωB97M-V": 9.5, "PBE0-D3(BJ)": 10.5, "r²SCAN-D4": 10.3, "LC-ωPBE-D3(BJ)": 10.4, "CCSD(T)": 11.5}, "agreement": "The 5 methods agree in sign, and span 2.0, or 21% of ωB97M-V's value. They share the structures and the model of the water, whose errors aren't in that spread.", "in_another_continuum": {"ωB97M-V in C-PCM": 14.6}}], "free_energy's_parts_kJ_per_mol": {"ωB97M-V energy in a vacuum": -526.8, "ωB97M-V SMD solvation": 482.1, "B3LYP-D4 nuclear motion, with spin and symmetry": -9.3, "total with no outer waters": -54.0, "ωB97M-V change to the model with outer waters": 42.7, "total with 12 outer waters": -11.3}, "species": [{"species": "[Zn(HO₂)(H₂O)₅]⁺", "spin": "singlet", "coordination_number": 6, "shape": "octahedral", "opposite_each_other": ["H₂O and H₂O", "H₂O and H₂O", "H₂O and O of HO₂"], "bonds_to_the_centre": [{"donor": "O of HO₂", "B3LYP-D4_lengths_Å": [2.01], "ωB97M-V_bond_orders": [0.19]}, {"donor": "H₂O", "B3LYP-D4_lengths_Å": [2.14, 2.153, 2.163, 2.179, 2.181], "ωB97M-V_bond_orders": [0.11, 0.1, 0.1, 0.1, 0.1]}], "ωB97M-V_charges_e": {"Zn": 1.56, "HO₂": -0.81, "H₂O, on average": 0.05}, "the_ligands'_movable_protons_are_on": {"O": 1}, "most_positive_proton": {"on": "O", "ωB97M-V_charge_e": 0.433, "B3LYP-D4_bond_length_Å": 0.971}, "ωB97M-V_levels_eV": {"highest filled": -9.306, "lowest empty": 0.501}, "ωB97M-V_dipole_D": 7.59, "ωB97M-V_SMD_solvation_energy_kJ_per_mol": -355.2, "CCSD_T1_diagnostic": 0.0116, "B3LYP-D4_zero_point_energy_kJ_per_mol": 362.8, "symmetry_number": 4, "searched": {"relaxations by the learned potential": 396, "constitutions ranked by DFT": 37, "forms that DFT began to relax": 7}, "other_forms": [{"form": "[Zn(H₂O₂)(OH)(H₂O)₄]⁺", "spin": "singlet", "shape": "octahedral", "donors": {"OH of H₂O₂": 1, "H₂O": 4, "OH": 1}, "the_ligands'_movable_protons_are_on": {"O": 1, "O, bound to the centre": 1}, "free_energy_above_it_with_no_outer_waters_kJ_per_mol": {"ωB97M-V": 2.7, "PBE0-D3(BJ)": -0.8, "r²SCAN-D4": 0.2, "LC-ωPBE-D3(BJ)": -0.4}}, {"form": "[Zn(HO₂)(H₂O)₄]⁺", "spin": "singlet", "shape": "trigonal bipyramidal", "donors": {"O of HO₂": 1, "H₂O": 4}, "the_ligands'_movable_protons_are_on": {"O": 1}, "free_energy_above_it_with_no_outer_waters_kJ_per_mol": {"ωB97M-V": 0.5, "PBE0-D3(BJ)": -3.1, "r²SCAN-D4": 3.0, "LC-ωPBE-D3(BJ)": -5.4}}], "forms_compared_with_outer_waters": {"about": "Each is from its own search, and as DFT left it. Their free energies are by ωB97M-V and the learned potential's vibrations, and are unsure by about 10 kJ/mol. ", "forms": [{"form": "[Zn(HO₂)(H₂O)₅]⁺", "spin": "singlet", "shape": "octahedral", "donors": {"O of HO₂": 1, "H₂O": 5}, "the_ligands'_movable_protons_are_on": {"O": 1}, "free_energy_kJ_per_mol": 0}, {"form": "[Zn(H₂O₂)(OH)(H₂O)₄]⁺", "spin": "singlet", "shape": "octahedral", "donors": {"OH of H₂O₂": 1, "H₂O": 4, "OH": 1}, "the_ligands'_movable_protons_are_on": {"O": 1, "O, bound to the centre": 1}, "free_energy_kJ_per_mol": 9}]}, "its_clusters_with_outer_waters": [{"hydrogen_bonds_given_to_the_outer_waters": 10, "hydrogen_bonds_taken_from_them": 5, "ωB97M-V_charge_on_them_e": 0.29, "B3LYP-D4_bonds_to_the_centre_Å": {"O of HO₂": [2.069], "H₂O": [2.122, 2.154, 2.156, 2.177, 2.181]}, "ωB97M-V_chemical_potential_less_that_with_no_outer_waters_kJ_per_mol": -28.5}]}, {"species": "HO₂⁻", "spin": "singlet", "the_ligands'_movable_protons_are_on": {"O": 1}, "most_positive_proton": {"on": "O", "ωB97M-V_charge_e": 0.394, "B3LYP-D4_bond_length_Å": 0.971}, "ωB97M-V_most_negative_donor's_charge_e": -0.85, "ωB97M-V_levels_eV": {"highest filled": -8.121, "lowest empty": 1.699}, "ωB97M-V_dipole_D": 3.72, "ωB97M-V_SMD_solvation_energy_kJ_per_mol": -365.7, "CCSD_T1_diagnostic": 0.021, "B3LYP-D4_zero_point_energy_kJ_per_mol": 34.9, "symmetry_number": 1, "searched": {"relaxations by the learned potential": 88, "constitutions ranked by DFT": 1, "forms that DFT began to relax": 3}, "its_clusters_with_outer_waters": [{"hydrogen_bonds_given_to_the_outer_waters": 1, "hydrogen_bonds_taken_from_them": 5, "ωB97M-V_charge_on_them_e": -0.4, "ωB97M-V_chemical_potential_less_that_with_no_outer_waters_kJ_per_mol": -34.4}, {"hydrogen_bonds_given_to_the_outer_waters": 1, "hydrogen_bonds_taken_from_them": 5, "ωB97M-V_charge_on_them_e": -0.4, "ωB97M-V_chemical_potential_less_that_with_no_outer_waters_kJ_per_mol": -32.3}, {"hydrogen_bonds_given_to_the_outer_waters": 1, "hydrogen_bonds_taken_from_them": 4, "ωB97M-V_charge_on_them_e": -0.36, "ωB97M-V_chemical_potential_less_that_with_no_outer_waters_kJ_per_mol": -36.6}]}, {"species": "[Zn(HO₂)₂(H₂O)₃]", "spin": "singlet", "coordination_number": 5, "shape": "trigonal bipyramidal", "opposite_each_other": ["H₂O and H₂O"], "bonds_to_the_centre": [{"donor": "O of HO₂", "B3LYP-D4_lengths_Å": [1.972, 1.972], "ωB97M-V_bond_orders": [0.21, 0.21]}, {"donor": "H₂O", "B3LYP-D4_lengths_Å": [2.123, 2.198, 2.2], "ωB97M-V_bond_orders": [0.1, 0.09, 0.09]}], "ωB97M-V_charges_e": {"Zn": 1.55, "HO₂, on average": -0.8, "H₂O, on average": 0.02}, "the_ligands'_movable_protons_are_on": {"O": 2}, "most_positive_proton": {"on": "O", "ωB97M-V_charge_e": 0.436, "B3LYP-D4_bond_length_Å": 0.972}, "ωB97M-V_levels_eV": {"highest filled": -9.344, "lowest empty": 0.687}, "ωB97M-V_dipole_D": 10.37, "ωB97M-V_SMD_solvation_energy_kJ_per_mol": -177.2, "CCSD_T1_diagnostic": 0.0137, "B3LYP-D4_zero_point_energy_kJ_per_mol": 279.9, "symmetry_number": 2, "searched": {"relaxations by the learned potential": 528, "constitutions ranked by DFT": 46, "forms that DFT began to relax": 14}, "other_forms": [{"form": "[Zn(HO₂)(H₂O₂)(OH)(H₂O)₂]", "spin": "singlet", "shape": "trigonal bipyramidal", "donors": {"OH of H₂O₂": 1, "O of HO₂": 1, "H₂O": 2, "OH": 1}, "the_ligands'_movable_protons_are_on": {"O, bound to the centre": 1, "O": 2}, "free_energy_above_it_with_no_outer_waters_kJ_per_mol": {"ωB97M-V": -2.8, "PBE0-D3(BJ)": -5.4, "r²SCAN-D4": -3.9, "LC-ωPBE-D3(BJ)": -5.7}}, {"form": "[Zn(HO₂)₂(H₂O)₂]", "spin": "singlet", "shape": "tetrahedral", "donors": {"O of HO₂": 2, "H₂O": 2}, "the_ligands'_movable_protons_are_on": {"O": 2}, "free_energy_above_it_with_no_outer_waters_kJ_per_mol": {"ωB97M-V": 1.4, "PBE0-D3(BJ)": -1.0, "r²SCAN-D4": 5.2, "LC-ωPBE-D3(BJ)": -4.0}}], "B3LYP-D4_harmonic_wavenumbers_cm⁻¹": "27 48 64 75 85 106 116 119 182 195 211 253 269 272 275 289 298 393 402 433 438 466 504 510 572 786 799 909 911 1285 1289 1570 1577 1584 3416 3426 3737 3738 3742 3804 3804 3815", "B3LYP-D4_atoms_Å": "Zn 0.000 0.000 0.000; O -2.447 1.189 -0.893; O -1.585 1.137 0.290; O 1.889 0.146 -0.550; O 2.788 0.235 0.604; O -0.450 -2.025 0.452; O -0.562 -0.223 -2.115; O 0.586 0.376 2.085; H 0.020 -2.664 -0.109; H -0.779 -1.136 -2.362; H 1.553 0.310 1.898; H -2.408 2.128 -1.145; H 3.219 -0.637 0.609; H -1.391 -2.251 0.361; H -1.427 0.240 -2.002; H 0.380 -0.360 2.682", "forms_compared_with_outer_waters": {"about": "Each is from its own search, and as DFT left it. Their free energies are by ωB97M-V and the learned potential's vibrations, and are unsure by about 10 kJ/mol. ", "forms": [{"form": "[Zn(HO₂)₂(H₂O)₃]", "spin": "singlet", "shape": "trigonal bipyramidal", "donors": {"O of HO₂": 2, "H₂O": 3}, "the_ligands'_movable_protons_are_on": {"O": 2}, "free_energy_kJ_per_mol": 0}, {"form": "[Zn(HO₂)(H₂O₂)(OH)(H₂O)₂]", "spin": "singlet", "shape": "trigonal bipyramidal", "donors": {"OH of H₂O₂": 1, "O of HO₂": 1, "H₂O": 2, "OH": 1}, "the_ligands'_movable_protons_are_on": {"O, bound to the centre": 1, "O": 2}, "free_energy_kJ_per_mol": 6}, {"form": "[Zn(HO₂)(H₂O₂)(OH)(H₂O)₃]", "spin": "singlet", "shape": "octahedral", "donors": {"OH of H₂O₂": 1, "O of HO₂": 1, "H₂O": 3, "OH": 1}, "the_ligands'_movable_protons_are_on": {"O, bound to the centre": 1, "O": 2}, "free_energy_kJ_per_mol": 15}]}, "its_clusters_with_outer_waters": [{"hydrogen_bonds_given_to_the_outer_waters": 7, "hydrogen_bonds_taken_from_them": 7, "ωB97M-V_charge_on_them_e": -0.02, "B3LYP-D4_bonds_to_the_centre_Å": {"O of HO₂": [1.996, 2.045], "H₂O": [2.045, 2.165, 2.167]}, "ωB97M-V_chemical_potential_less_that_with_no_outer_waters_kJ_per_mol": -38.2}], "the_first_cluster's_B3LYP-D4_atoms_Å": "Zn 0.000 0.000 0.000; O -2.453 1.676 0.124; O -1.269 1.275 0.864; O 1.873 0.007 -0.819; O 2.795 -0.700 0.063; O -0.608 -1.951 0.074; O -0.658 0.203 -2.052; O 1.066 0.168 1.880; H 0.177 -2.547 -0.019; H -0.160 -0.467 -2.573; H 1.925 -0.217 1.611; H -2.158 2.508 -0.341; H 3.690 -0.359 -0.228; H -1.157 -2.246 0.849; H -1.623 -0.023 -2.106; H 0.753 -0.308 2.689; O 2.189 2.665 -0.729; H 1.590 2.963 -0.006; H 2.133 1.667 -0.720; O 1.331 -1.526 -2.905; H 1.698 -0.948 -2.174; H 1.859 -1.329 -3.693; O 5.187 0.243 -0.640; H 5.131 1.231 -0.558; H 5.407 0.078 -1.570; O -2.295 0.031 2.942; H -1.929 0.558 2.166; H -3.026 0.545 3.315; O -0.018 -0.875 4.149; H -0.908 -0.564 3.854; H -0.086 -1.842 4.171; O -2.303 -2.555 2.067; H -1.947 -3.096 2.788; H -2.405 -1.649 2.451; O -1.537 3.959 -1.014; H -0.933 4.131 -0.264; H -0.935 3.599 -1.713; O 4.854 2.937 -0.374; H 5.045 3.225 0.531; H 3.863 2.931 -0.445; O 1.749 -3.190 -0.502; H 1.632 -3.045 -1.459; H 2.264 -2.395 -0.228; O 0.262 3.459 1.118; H -0.314 2.644 1.145; H 0.450 3.690 2.039; O -3.282 -0.205 -1.648; H -3.919 0.199 -2.256; H -3.103 0.486 -0.962; O 0.233 2.760 -2.746; H 0.997 2.812 -2.127; H -0.113 1.851 -2.600"}], "run_times": ["a search by a learned potential (OrbMol-v2, with a cheap continuum), with single points by B3LYP-D4 in C-PCM water in PySCF, 4 runs (3 to 19 atoms): 18 to 263 s each on 8 vCPUs (AMD EPYC).", "relaxation of the likeliest forms by B3LYP-D4 in C-PCM water, in PySCF, 6 runs (16 to 19 atoms): 71 to 619 s each on 8 vCPUs (AMD EPYC, Intel Xeon).", "a search by a learned potential (OrbMol-v2, with a cheap continuum), with single points and forces by B3LYP-D4 in C-PCM water in PySCF, 4 runs (19 atoms): 230 to 333 s each on 8 vCPUs (AMD EPYC, Intel Xeon).", "relaxation of the likeliest forms by B3LYP-D4 in C-PCM water, in PySCF, 2 runs (3 atoms): 17 to 31 s each on 4 vCPUs (AMD EPYC).", "vibrations by B3LYP-D4 in C-PCM water, in PySCF, 2 runs (3 atoms): 5 to 7 s each on 4 vCPUs (AMD EPYC).", "def2-TZVPD single points in PySCF, in four functionals in SMD water, and in ωB97M-V also in C-PCM and a vacuum, 14 runs (3 to 19 atoms): 11 to 504 s each on 4 vCPUs (AMD EPYC).", "vibrations by B3LYP-D4 in C-PCM water, in PySCF, 7 runs (13 to 19 atoms): 143 to 328 s each on 16 vCPUs (AMD EPYC, Intel Xeon).", "a search of outer waters by a learned potential (OrbMol-v2, with a cheap continuum), 8 runs (39 to 55 atoms): 526 to 1,419 s each on 32 vCPUs (AMD EPYC, Intel Xeon).", "relaxation with outer waters by B3LYP-D4 in C-PCM water, in PySCF, 8 runs (39 to 55 atoms): 289 to 750 s each on 16 vCPUs (AMD EPYC, Intel Xeon).", "def2-TZVPD single points in PySCF, in three functionals in SMD water, 4 runs (52 to 55 atoms): 939 to 1,324 s each on 16 vCPUs (AMD EPYC, Intel Xeon).", "vibrations with outer waters by B3LYP-D4 in C-PCM water, in PySCF, 7 runs (39 to 55 atoms): 663 to 2,797 s each on 32 vCPUs (AMD EPYC, Intel Xeon).", "def2-TZVPD single points in PySCF, in three functionals in SMD water, 3 runs (39 atoms): 1,070 to 1,214 s each on 8 vCPUs (AMD EPYC).", "a search for forms with more bound waters by a learned potential (OrbMol-v2, with a cheap continuum), with single points by B3LYP-D4 in C-PCM water in PySCF (19 atoms): 62 s on 8 vCPUs (AMD EPYC).", "def2-TZVPD single points in PySCF, in three functionals in SMD water (55 atoms): 821 s on 32 vCPUs (Intel Xeon)."]}